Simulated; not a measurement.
{"formula": "LuPa2O6", "space_group": "Immm", "property": "electric field gradients and quadrupole couplings", "method": {"name": "r²SCAN", "program": "dft", "known_error": "In our tests on 74 crystals, none a known magnet or with a U, 83 quadrupole couplings lay typically 10% from the measured ones, but small ones can be far off, and in four salts with nearly degenerate d orbitals Fe's Mössbauer splittings were mostly 1.6 to 3 times too large."}, "notes": ["The gradients are for atoms at rest. Vzz is the tensor's principal value of largest size. A coupling is the size of eQVzz/h, for the isotope's tabulated quadrupole moment Q (Stone, IAEA, INDC(NDS)-0833, 2021). A site's number counts its element's sites in the structure's order.", "Spin–orbit coupling is left out, which can move the gradients at and beside Lu and Pa. In our tests it moved some heavy elements' by next to nothing, and Bi's in Bi₂Se₃ by over half.", "The gradients are those of the magnetic state, whose order, uneven filling of the orbitals or slight distortion can give a site a gradient or an asymmetry that the structure's symmetry forbids. Where it makes a site's atoms differ, the largest is given. An NQR line leaves out the hyperfine field of that order, which would split it.", "The remaining notes are on the crystal's structure and ground state.", "Few compounds of Pa have been made, so a missing competing phase is likelier than usual.", "A partly filled 5f shell has several states in r²SCAN, and a calculation can end in one that is up to 0.1 eV per atom above the lowest, with another gap and another ranking of the magnetic orders.", "r²SCAN can give a metal moments that are too large, or that the real one lacks, and can choose the wrong order."], "caution": "Some of these results are doubtful; see the notes after them.", "values": {"sites": {"Lu": {"Vzz_1e21_V_per_m2": 0.92, "asymmetry": 1.0, "isotope": "175Lu", "quadrupole_coupling_size_MHz": 77.5, "highest_NQR_line_MHz": 14.8}, "Pa": {"Vzz_1e21_V_per_m2": null}, "O1": {"Vzz_1e21_V_per_m2": 0.19, "asymmetry": 0.51, "Vzz_axis": "along c", "isotope": "17O", "quadrupole_coupling_size_MHz": 0.117, "highest_NQR_line_MHz": 0.034}, "O2": {"Vzz_1e21_V_per_m2": -0.42, "asymmetry": 0.24, "Vzz_axis": "towards a neighbouring Lu", "isotope": "17O", "quadrupole_coupling_size_MHz": 0.26, "highest_NQR_line_MHz": 0.077}}}, "structure": {"cell": {"a": 3.829, "b": 5.369, "c": 11.34}, "sites": [["Lu", "2a", 0, 0, 0], ["Pa", "4i", 0, 0, 0.336], ["O", "4h", 0, 0.2481, 0.5], ["O", "8l", 0, 0.2508, 0.168]], "relaxed_in": "r²SCAN", "starting_structure": "a calculated one, made by putting other elements into a structure from the Materials Project or the Crystallography Open Database and relaxing it with the learned potential PET-OMat"}, "ground_state": {"method": "r²SCAN", "program": "dft", "energy_above_hull_meV_per_atom": 0, "magnetic_order": "ferromagnetic"}, "notes_on_the_results": {"notes": ["In 10²¹ V/m², Vzz comes out as +4.37 (asymmetry 0.36) at Pa. That isn't given as a value, since the f shell may be partly filled, and this calculation can't be relied on for which of its orbitals are filled.", "By Löwdin's projections, O1's p orbital along the axis of Vzz holds 1.60 electrons, and the two across it 1.64 each on average; O2's p orbital along the axis of Vzz holds 1.64 electrons, and the two across it 1.60 each on average. These counts move charge from anions to cations, so they compare only between sites with like neighbours, and to about 0.03 electron. In our tests an imbalance of under 0.2 electron followed the gradient poorly.", "At Lu, a coarser mesh of k-points may change the gradient by up to a quarter, or by 0.04 × 10²¹ V/m² where it is small.", "Where the asymmetry is near 1, Vzz's sign and axis say little.", "The remaining notes are on the crystal's structure and ground state.", "The ground state's moments on protactinium are the spins alone, without the orbital moments that spin–orbit coupling brings. The real moments on protactinium, and their order, may be quite different, or they may vanish.", "r²SCAN puts the filled 5f levels of protactinium too high and the empty ones too low, which can close a gap, and then makes its magnetic order unreliable. Such salts are usually insulators, so the real crystal may well have a gap.", "Spin–orbit coupling takes the ground state's density of states at the Fermi level from 0.33 to 0.60 per eV per atom. So large a change may come from a sharp peak, and is then unreliable."]}, "run_times": {"this_property": ["r²SCAN single point with electric field gradients, 2 runs (9 atoms, spin-polarised): 39 s (1,536 k-points) and 2.8 min (3,645 k-points) on 16 vCPUs.", "r²SCAN single point (9 atoms, 960 k-points, spin-polarised): 26 s on 16 vCPUs (AMD EPYC).", "Together these used 62 vCPU-minutes."]}}